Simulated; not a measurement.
{"formula": "CuNbN2", "space_group": "R-3m", "property": "large polarons", "method": {"name": "r²SCAN, by Fröhlich's model and Feynman's solution of it, from the band masses, the Born charges and the vibrations at Γ", "program": "dft", "known_error": "In our tests on six simple semiconductors and halides, the electrons' coupling lay within 20% of the value that follows from measurements in five (listed by Devreese, arXiv:cond-mat/0004497) and was half of it in CuCl (whose measured phonon we took from memory), and holes, edges of d or f bands and compounds of Pb, Bi or Po weren't tested."}, "notes": ["Masses are in electron masses, at the polar phonons' energy from each band edge, and α is the Fröhlich coupling. The model leaves out short-range forces, which can trap a carrier whatever its α.", "Here k is in the reciprocal vectors of the cell that is given."], "caution": "Some of these results are doubtful; see the notes after them.", "values": {"electron_frohlich_coupling": 0.611, "electron_polaron_binding_meV": 29, "electron_polaron_mass_m_e": 0.36, "hole_frohlich_coupling": 0.557, "hole_polaron_binding_meV": 26, "hole_polaron_mass_m_e": 0.33, "mean_longitudinal_polar_phonon_meV": 48}, "structure": {"cell": {"a": 3.145, "c": 17.35}, "sites": [["Cu", "3a", 0, 0, 0], ["Nb", "3b", 0, 0, 0.5], ["N", "6c", 0, 0, 0.1058]], "relaxed_in": "r²SCAN", "starting_structure": "a calculated one from the Materials Cloud three-dimensional crystals database, as copied in the data set Massive Atomic Diversity"}, "ground_state": {"method": "r²SCAN", "program": "dft", "energy_above_hull_meV_per_atom": 137, "magnetic_order": "none"}, "notes_on_the_results": {"notes": ["ε∞ is 16.53 and ε₀ is 367, and 1/ε∞ − 1/ε₀, as a mean over directions, is 0.0565. The longitudinal polar modes that screen most lie between 25 and 65 meV.", "Electrons, at the zone-boundary point k = (0.5, 0, 0.5): the conductivity mass is 0.32, and α uses ⟨√m⟩² = 0.38. Summed over the polar modes, α is 0.61, and with a mean phonon of 47 meV the length √(ħ/2mω) is 14.7 Å. The polaron is bound by 29.1 meV, and its mass is 0.36. With the band's anisotropy, the coupling is taken to add to the polaron's mass as α = 0.73 would in a round band. By direction and band, the masses run from about 0.17 to 1.1 or more, so one mass stands for them only roughly.", "Holes, at the zone-boundary point k = (0, 0, 1.5): the conductivity mass is 0.30, and α uses ⟨√m⟩² = 0.31, over 2 bands. Summed over the polar modes, α is 0.56, and with a mean phonon of 46 meV the length √(ħ/2mω) is 16.4 Å. The polaron is bound by 26.0 meV, and its mass is 0.33.", "With so narrow a calculated gap, ε∞ and a light band's mass can be far off, and the polarons' values with them.", "The remaining notes are on the crystal's structure and ground state.", "In r²SCAN, a gap as narrow as this crystal's is often half the real one, or less."]}, "run_times": {"this_property": ["r²SCAN DFPT Γ-point phonons, permittivity and Born charges with their ground state (4 atoms, 864 k-points, 4,000-point k-mesh for the density and further k-points of its own for the field's response): 25 s on 16 vCPUs (AMD EPYC).", "r²SCAN DFPT Γ-point phonons with their ground state (4 atoms, 3,200 k-points): 24 s on 16 vCPUs (AMD EPYC).", "r²SCAN single point with band energies, 2 runs (4 atoms, 500 k-points): 5 s (bands at 56 k-points) and 7 s (bands at 98 k-points) on 4 vCPUs (AMD EPYC).", "Together these used 14 vCPU-minutes."]}}